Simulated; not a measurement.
{"what": "the W 4f XPS line, atom by atom", "series": ["the W 4f line in this stack, by the atom's bonds and depth, with typical atoms of the commonest and the most unlike bondings", "the W 4f line of W in each bonding at an interface, from that of the W electrode there, by the stack"], "stack": "amorphous HfO₂ between W(110) electrodes with 6.2 more O per nm²", "model": "The clean cell has 250 atoms and an area of 114 Å², with sides of 10.4 and 11.0 Å. It repeats the electrode and the oxide with no vacuum, so it's a shorted capacitor with two interfaces, whose outer planes of metal are 19.9 Å apart. The electrode is 5 atomic planes of bcc W(110). It has r²SCAN's lattice. The oxide has 7 O atoms beyond its formula for each interface. So thin a glass lies partly in layers along the electrodes. The learned potential PET-MAD melted the oxide and cooled it over 19 ps to its bulk's density, with springs that kept the electrode whole and the layers from mixing. r²SCAN took the lowest of 3 such stacks, tried 28 local disturbances on it (none of the last round lowered it by over 0.06 eV), and relaxed its atoms and period. It is one model, and a real interface has many structures. A barrier comes from a straight line through the oxide's inner potentials, extended towards the metal, though in a glass they can bend. ", "method": "XPS binding energies by ΔSCF in VASP 6.6.1, with plane waves to 420 eV and PAW potentials, in the meta-GGA r²SCAN, the meta-GGA LAK and the GGA PBEsol, each self-consistent. A binding energy is the total energy with one core electron taken from one atom, less the ground state's, with the atoms held. The valence electrons relax about the hole. The hole is spherical and has no spin, and the other core electrons are frozen, so there are no multiplets, spin–orbit splittings, satellites or widths. The structures were relaxed beforehand in our DFT code's r²SCAN. The runs have the one k-point (¼, ¼, 0), 0.2 eV of Gaussian smearing and no spin. The electron goes to the Fermi level, so the cell stays neutral. The hole's periodic images are removed by this study's own model of a Gaussian charge between grounded plates, with the oxide's calculated optical permittivity. The metal's electrons screen the hole, partly on its own atom, whose gain is counted in the bands within about 1 eV of the Fermi level. Holes are made only in the metal and within about 5.5 Å of it, since in so small a cell a further one and its images can pull the oxide's conduction band down to the Fermi level. The PAW files are Hf_sv_GW, O and W_sv_GW. Where mixing didn't settle, a run went on by direct minimisation, and any error from FEXCP is that first try's.", "known_errors": "Against measurements, this study's HSE06 values (r²SCAN's at metals) were off on average by 0.32 eV (28.4%) in 55 shifts of atoms at interfaces or defects (with the right sign in 50 of the 51 of 0.3 eV or more), 0.33 eV (12.1%) in 16 shifts between layers (with the right sign in 16 of the 16 of 0.3 eV or more) and 0.42 eV (42% of a typical shift of 1 eV) in 38 lines counted from another element's or from a metal's Fermi level. Our marks are 25% with nine right signs in ten for each of the first two groups, and 0.5 eV for the third. By those, the first misses. Without GeO₂'s values, whose miss led us to change Ge's PAW file, the first group was 0.29 eV (26.6%) off, and the first misses. 49 more measured values have no calculated one. A measured peak's assignment to a bonding is itself often inferred, and some were measured on another shell, as Ga's and Ge's 3d. Of the shifts in the first two groups, W's 3 were 0.08 eV (22%) off, too small. As a test of the frozen core, HSE06's shifts between gas molecules were set against all-electron ΔSCF in PySCF: W 4f was, in one shift, 0.20 eV (5%) too large. The oxide's binding energies include this model's interface dipole, and are probably too high: against 18 measurements, such stacks' barriers for electrons in our DFT code's HSE06 were 0.8 eV off on average (25%) with oxidised interfaces and 1.3 eV (42%) with stoichiometric ones, mostly too low. In r²SCAN, in two stacks on Ru, a 4 × 4 mesh of k-points lowered the metal's line by 0.12 to 0.13 eV, which can be most of a metal atom's shift, and six of the oxide's by up to 0.06 eV (6% of a shift of 1 eV). In four stacks, twice the area moved eight of the oxide's lines by −0.07 to +0.12 eV. It raised most those whose hole draws part of an electron into the oxide, as happens where the barrier is low. ", "conventions": "A shift is positive where the binding energy is higher, and counts from a layer's mean line in the clean stack: W 4f from that of the electrode. A mean line is that of the layer's regular inner atoms, with their mean initial state and the mean screening of up to three of them. In the oxide they are those 3 to 5.5 Å from the metal, which screens them more than it would a thick film, and so unevenly that this zero is uncertain by a few tenths of an eV. A shift's initial-state part is that of the core's Kohn–Sham level in the ground state, and its final-state part is the rest, which comes from how the hole is screened. Each binding energy is calculated as a difference from the same line in a gas, and put on an absolute scale by the measured W 4f₇/₂ at 37.92 eV in W(CO)₆ (as given in Chen, Lawrence Berkeley Laboratory preprint LBL-11443, 1980). A shift uses no measured value. Bader charges are our DFT code's, in r²SCAN, without the hole. Atoms keep their numbers in the clean stack. A depth counts from the plane that divides two layers, which an interface's own atoms can lie on either side of.", "mean_lines": [{"line": "W 4f", "layer": "electrode", "inner_atoms": 16, "of_which_a_hole_counts_in_the_mean": 1, "shift_eV": "the zero", "W 4f₇/₂ binding energy from the Fermi level, eV": {"r²SCAN": 31.08, "LAK": 31.16, "PBEsol": 31.13}, "standard_deviation_of_their_initial_state_shifts_in_PBEsol_eV": 0.02}], "atoms_with_a_hole": [{"atom": "W47", "place": "4.5 Å into the electrode from the electrode's outer plane at interface 1", "bonds_angstrom": {"W40": 2.735, "W59": 2.737, "W46": 2.739, "W27": 2.745, "W30": 2.746, "W48": 2.747, "W43": 2.754, "W62": 2.788, "W55": 3.13, "W32": 3.147, "W44": 3.164, "W42": 3.172, "W23": 3.193, "W64": 3.215}, "bader_charge": 0.01, "W 4f shift, eV": {"r²SCAN": -0.01, "LAK": -0.01, "PBEsol": -0.01}, "parts_of_PBEsol's_shift_eV": {"initial_state": -0.01, "final_state": 0.0}, "W 4f₇/₂ binding energy from the Fermi level, eV": {"r²SCAN": 31.07, "LAK": 31.15, "PBEsol": 31.11}}, {"atom": "W73", "place": "0.3 Å into the electrode from the electrode's outer plane at interface 1", "bonds_angstrom": {"O237": 2.095, "W61": 2.52, "W56": 2.559, "W74": 2.574, "W69": 2.822, "Hf143": 2.919, "W57": 2.951, "W60": 3.031, "W68": 3.19, "W78": 3.203}, "bader_charge": 0.13, "W 4f shift, eV": {"r²SCAN": -0.31, "LAK": -0.33, "PBEsol": -0.29}, "parts_of_PBEsol's_shift_eV": {"initial_state": -0.26, "final_state": -0.03}, "W 4f₇/₂ binding energy from the Fermi level, eV": {"r²SCAN": 30.77, "LAK": 30.83, "PBEsol": 30.83}}, {"atom": "W65", "place": "in the electrode's outer plane at interface 1", "bonds_angstrom": {"O117": 2.104, "W49": 2.573, "W66": 2.608, "W52": 2.613, "W76": 2.627, "W71": 2.686, "W50": 3.061, "W51": 3.063, "W80": 3.147, "W69": 3.148}, "bader_charge": 0.23, "W 4f shift, eV": {"r²SCAN": -0.28, "LAK": -0.31, "PBEsol": -0.26}, "parts_of_PBEsol's_shift_eV": {"initial_state": -0.2, "final_state": -0.06}, "W 4f₇/₂ binding energy from the Fermi level, eV": {"r²SCAN": 30.8, "LAK": 30.85, "PBEsol": 30.87}}, {"atom": "W71", "place": "in the electrode's outer plane at interface 1", "bonds_angstrom": {"O175": 2.057, "O140": 2.16, "O117": 2.266, "W54": 2.651, "W65": 2.686, "W51": 2.708, "W58": 3.11, "W49": 3.131}, "bader_charge": 0.66, "W 4f shift, eV": {"r²SCAN": 0.52, "LAK": 0.51, "PBEsol": 0.48}, "parts_of_PBEsol's_shift_eV": {"initial_state": 0.59, "final_state": -0.11}, "W 4f₇/₂ binding energy from the Fermi level, eV": {"r²SCAN": 31.59, "LAK": 31.67, "PBEsol": 31.61}}, {"atom": "W69", "place": "in the electrode's outer plane at interface 1", "bonds_angstrom": {"O121": 2.197, "O124": 2.337, "W70": 2.652, "W66": 2.735, "W52": 2.739, "W73": 2.822, "W57": 2.863, "W53": 3.105, "W65": 3.148, "W74": 3.253, "W56": 3.278}, "bader_charge": 0.31, "W 4f shift, eV": {"r²SCAN": 0.16, "LAK": 0.16, "PBEsol": 0.18}, "parts_of_PBEsol's_shift_eV": {"initial_state": 0.27, "final_state": -0.09}, "W 4f₇/₂ binding energy from the Fermi level, eV": {"r²SCAN": 31.24, "LAK": 31.32, "PBEsol": 31.3}}, {"atom": "W67", "place": "in the electrode's outer plane at interface 1", "bonds_angstrom": {"O97": 2.04, "O177": 2.093, "W78": 2.644, "W63": 2.692, "W66": 2.765, "W80": 2.858, "W54": 2.886, "W77": 3.054, "W53": 3.125, "W64": 3.262}, "bader_charge": 0.7, "W 4f shift, eV": {"r²SCAN": 0.37, "LAK": 0.36, "PBEsol": 0.35}, "parts_of_PBEsol's_shift_eV": {"initial_state": 0.53, "final_state": -0.18}, "W 4f₇/₂ binding energy from the Fermi level, eV": {"r²SCAN": 31.45, "LAK": 31.52, "PBEsol": 31.47}}, {"atom": "W78", "place": "0.3 Å outside the electrode's outer plane at interface 1", "bonds_angstrom": {"O177": 2.148, "O171": 2.241, "O241": 2.487, "W67": 2.644, "W77": 2.663, "W74": 2.748, "W64": 2.911, "W61": 2.99, "W73": 3.203, "W63": 3.259, "W62": 3.394}, "bader_charge": 0.74, "W 4f shift, eV": {"r²SCAN": 0.67, "LAK": 0.67, "PBEsol": 0.63}, "parts_of_PBEsol's_shift_eV": {"initial_state": 0.79, "final_state": -0.16}, "W 4f₇/₂ binding energy from the Fermi level, eV": {"r²SCAN": 31.75, "LAK": 31.82, "PBEsol": 31.76}}, {"atom": "W11", "place": "in the electrode's outer plane at interface 2", "bonds_angstrom": {"O247": 2.137, "O230": 2.228, "W15": 2.599, "W10": 2.715, "W23": 2.761, "W26": 2.807, "W30": 3.05, "W19": 3.352}, "bader_charge": 0.46, "W 4f shift, eV": {"r²SCAN": 0.33, "LAK": 0.35, "PBEsol": 0.28}, "parts_of_PBEsol's_shift_eV": {"initial_state": 0.41, "final_state": -0.13}, "W 4f₇/₂ binding energy from the Fermi level, eV": {"r²SCAN": 31.41, "LAK": 31.5, "PBEsol": 31.41}}, {"atom": "W5", "place": "in the electrode's outer plane at interface 2", "bonds_angstrom": {"O85": 2.087, "O208": 2.223, "O234": 2.234, "W25": 2.741, "W20": 2.744, "W24": 3.122, "W21": 3.268}, "bader_charge": 0.74, "W 4f shift, eV": {"r²SCAN": 0.68, "LAK": 0.69, "PBEsol": 0.63}, "parts_of_PBEsol's_shift_eV": {"initial_state": 0.79, "final_state": -0.16}, "W 4f₇/₂ binding energy from the Fermi level, eV": {"r²SCAN": 31.76, "LAK": 31.85, "PBEsol": 31.76}}, {"atom": "W14", "place": "0.4 Å into the electrode from the electrode's outer plane at interface 2", "bonds_angstrom": {"O160": 2.047, "W29": 2.506, "W32": 2.547, "W10": 2.674, "W15": 2.676, "W30": 2.94, "W31": 3.003}, "bader_charge": 0.17, "W 4f shift, eV": {"r²SCAN": -0.38, "LAK": -0.41, "PBEsol": -0.35}, "parts_of_PBEsol's_shift_eV": {"initial_state": -0.3, "final_state": -0.05}, "W 4f₇/₂ binding energy from the Fermi level, eV": {"r²SCAN": 30.7, "LAK": 30.75, "PBEsol": 30.78}}, {"atom": "W29", "place": "2.3 Å into the electrode from the electrode's outer plane at interface 2", "bonds_angstrom": {"W14": 2.506, "W41": 2.685, "W25": 2.729, "W46": 2.742, "W28": 2.747, "W30": 2.787, "W31": 2.808, "W9": 2.808, "W45": 3.128, "W42": 3.137, "W13": 3.158, "W24": 3.159, "W10": 3.165}, "bader_charge": 0.08, "W 4f shift, eV": {"r²SCAN": -0.01, "LAK": 0.01, "PBEsol": -0.03}, "parts_of_PBEsol's_shift_eV": {"initial_state": -0.1, "final_state": 0.07}, "W 4f₇/₂ binding energy from the Fermi level, eV": {"r²SCAN": 31.07, "LAK": 31.17, "PBEsol": 31.09}}], "agreement_of_the_functionals_on_those_shifts": {"margin": 0.1, "all methods": {"on_each_atom's_sign": {"agree": 9, "disagree": 0, "too_close_to_tell": 2}, "on_each_pair's_order": {"agree": 48, "disagree": 0, "too_close_to_tell": 7}}, "LAK against r²SCAN": {"on_each_atom's_sign": {"agree": 9, "disagree": 0, "too_close_to_tell": 2}, "on_each_pair's_order": {"agree": 49, "disagree": 0, "too_close_to_tell": 6}, "mean_difference": -0.00455, "mean_absolute_difference_as_percent_of_the_mean_size": 4.0, "mean_absolute_difference_in_changes_between_atoms_as_percent_of_their_mean_size": 4.5}, "PBEsol against r²SCAN": {"on_each_atom's_sign": {"agree": 9, "disagree": 0, "too_close_to_tell": 2}, "on_each_pair's_order": {"agree": 48, "disagree": 0, "too_close_to_tell": 7}, "mean_difference": -0.0118, "mean_absolute_difference_as_percent_of_the_mean_size": 8.3, "mean_absolute_difference_in_changes_between_atoms_as_percent_of_their_mean_size": 7.9}}, "PBEsol's initial-state shifts of all the W atoms, with no hole": [{"layer": "electrode", "bonded_to": "eight W, one Hf and one O", "atoms": 1, "mean_eV": -0.26}, {"layer": "electrode", "bonded_to": "nine W, one Hf and one O", "atoms": 1, "mean_eV": -0.02}, {"layer": "electrode", "bonded_to": "four W and three O", "atoms": 4, "mean_eV": 0.81, "range_eV": [0.78, 0.86]}, {"layer": "electrode", "bonded_to": "five W and three O", "atoms": 3, "mean_eV": 0.73, "range_eV": [0.59, 0.85]}, {"layer": "electrode", "bonded_to": "eight W and three O", "atoms": 1, "mean_eV": 0.79}, {"layer": "electrode", "bonded_to": "six W and two O", "atoms": 9, "mean_eV": 0.36, "range_eV": [0.25, 0.41]}, {"layer": "electrode", "bonded_to": "seven W and two O", "atoms": 7, "mean_eV": 0.42, "range_eV": [0.27, 0.68]}, {"layer": "electrode", "bonded_to": "eight W and two O", "atoms": 1, "mean_eV": 0.53}, {"layer": "electrode", "bonded_to": "nine W and two O", "atoms": 1, "mean_eV": 0.27}, {"layer": "electrode", "bonded_to": "six W and one O", "atoms": 1, "mean_eV": -0.3}, {"layer": "electrode", "bonded_to": "eight W and one O", "atoms": 1, "mean_eV": 0.08}, {"layer": "electrode", "bonded_to": "nine W and one O", "atoms": 2, "mean_eV": -0.02, "range_eV": [-0.2, 0.17]}, {"layer": "electrode", "bonded_to": "13 W", "atoms": 4, "mean_eV": -0.08, "range_eV": [-0.11, -0.03]}, {"layer": "electrode", "bonded_to": "14 W", "atoms": 44, "mean_eV": 0.0, "range_eV": [-0.09, 0.08]}], "median minutes for one hole on 32 CPUs, with each functional starting from the last one's orbitals": {"PBEsol": 13.5, "r²SCAN": 20.1, "LAK": 17.2}, "run_times": ["single points of the ground state in VASP, in PBEsol, then r²SCAN, then LAK (250 atoms): 1,561 s on 32 vCPUs (AMD EPYC).", "single points with a core hole in VASP, in PBEsol, then r²SCAN, then LAK, 11 runs (250 atoms): 2,146 to 7,473 s each on 32 vCPUs (AMD EPYC, Intel Xeon)."]}